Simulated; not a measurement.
{"formula": "Mg4PtCu2", "space_group": "R-3m", "property": "orbital make-up of the electronic states", "method": {"name": "r²SCAN, with Löwdin's projections of the states", "program": "our DFT code", "known_error": "In our tests on 61 crystals, our DFT code and VASP agreed within 0.05 eV on a centre and 1 point on a share nine times in ten, but another choice of orbitals often changes a share by 10 to 60% of itself, and typically moves a centre by 0.1 eV, or by 0.3 for an early metal's d and 0.7 for a metal's p."}, "notes": ["Our DFT code projects the states on free atoms' orbitals, made orthogonal by Löwdin's method, and our own script averages over energy, so counts and shares are approximate.", "A shell's centre is the mean energy of the middle 80% of its filled states, over all its element's atoms, and its marks are the means around their 10% and 90% points. Its count includes its share of the bonds, so a formally empty shell has one too.", "Energies are from the Fermi level, and states are counted down to −12 eV. A shell may have gaps between its marks, so its centre is a mean and needn't be a level. Weight in a distant band can pull a mark far out, and the centre too.", "Densities of states are of both spins, and are converged to about 5%, except beside narrow peaks and in dips. Those at the Fermi level are averaged over about 0.1 eV, so beside a steep edge they take in its tail.", "These states are calculated without spin–orbit coupling, which would split Pt 5d."], "caution": "Some of these results are doubtful; see the notes after them.", "structure": {"cell": {"a": 4.408, "c": 21.298}, "sites": [["Mg", "6c", 0, 0, 0.1279], ["Mg", "6c", 0, 0, 0.3789], ["Pt", "3a", 0, 0, 0], ["Cu", "6c", 0, 0, 0.256]], "relaxed_in": "r²SCAN", "starting_structure": "a calculated one from the Alexandria database"}, "values": {"filled_shells": {"Pt 5d": {"electrons_per_atom": 9.4, "centre_eV": -3.46, "lower_mark_eV": -4.6, "upper_mark_eV": -2.1}, "Cu 3d": {"electrons_per_atom": 9.9, "centre_eV": -3.08, "lower_mark_eV": -3.9, "upper_mark_eV": -2.5}}, "states_at_the_fermi_level_per_eV_per_atom": 0.36, "mean_states_per_eV_per_atom_in_ranges_from_the_fermi_level": {"−1.5 to 0 eV": 0.34, "−0.3 to 0 eV": 0.36, "0 to 0.3 eV": 0.3, "0 to 1.5 eV": 0.26}, "shares_at_the_fermi_level_percent": {"Pt 5d": 6, "Cu 3d": 4, "the rest": 91}, "states_at_the_fermi_level_per_eV_per_atom_of_its_element": {"Pt 5d": 0.14, "Cu 3d": 0.048}}, "ground_state": {"method": "r²SCAN", "program": "our DFT code", "energy_above_hull_meV_per_atom": 106, "magnetic_order": "none"}, "notes_on_the_results": {"notes": ["Within 1.5 eV of the Fermi level the density of states, per eV and atom and averaged over about 0.1 eV, is highest (0.38) at −0.70 eV. Within 1.5 eV of the Fermi level it is lowest (0.21) at +0.95 eV.", "The rest of the states lies in shells that aren't named, such as most elements' outer s, or in no orbital, as between the atoms. At the Fermi level it is so large that the named shells are a poor description. Most metals' empty p shells aren't projected on, so their neighbours' counts and shares take in part of that weight."]}, "run_times": {"this_property": ["Our DFT code, r²SCAN single point with density of states (7 atoms, 10×10×10 k-mesh, 18×18×18 k-mesh for the density of states): 37 s on 16 vCPUs (Intel Xeon)."]}}